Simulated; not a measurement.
{"formula": "Mg30ZnSnO32", "space_group": "P4/mmm", "property": "relaxed structure and formation energy", "method": {"name": "r²SCAN", "program": "dft", "known_error": "On oxides and halides in our tests, it missed measured formation enthalpies by 0.07 eV per atom and volumes by 1% on average. Its competing phases and elements may have used any of our builds. Put on one zero, their energies agreed within 0.13 meV per atom in nine of ten, but about one magnetic run in fifty ended in another state."}, "notes": ["A learned potential took the relaxation's first steps, and DFT finished it. No distortion of lower symmetry was looked for, except any that an order of spins or orbitals brings, so the crystal may be unstable against one.", "The values with spin–orbit coupling rest on a further run, with no atom moved. All the others leave it out.", "The hull is built from a list of measured and predicted phases of these elements, in the same method. Most of those were relaxed by a learned potential and then loosely by DFT, which in a few left the potential's cell as it was.", "A label such as Mg1 counts that element's sites, in the structure's order.", "The formation energy is relative to hcp Mg, hcp Zn, grey Sn and O₂ molecules.", "Our list of phases has no other structure of this formula, so none was compared.", "The relaxed crystal is itself among the listed phases, one from the Materials Project.", "The gap in r²SCAN is typically 20 to 30% too narrow, by our tests."], "caution": "Some of these results are doubtful; see the notes after them.", "values": {"formation_energy_eV_per_atom": -2.818, "energy_above_hull_meV_per_atom": 65, "cohesive_energy_eV_per_atom": 5.11, "band_gap_eV": 2.61, "density_g_per_cm3": 3.85, "volume_Å3_per_atom": 9.59, "magnetic_order": "none", "formation_energy_with_spin_orbit_eV_per_atom": -2.817, "band_gap_with_spin_orbit_eV": 2.59, "dimensions_of_bonding": 3, "is_polar": false, "nearest_neighbours_Å": {"Zn–O": 1.95, "Mg–O": 1.96, "Sn–O": 2.29}, "neighbours": {"Mg1, Mg2 and Mg4": "6 O at 2.05 to 2.14 Å [MgO₆ octahedron]", "Mg3": "6 O (2 at 1.96, 2 at 2.14 and 2 at 2.16 Å) [MgO₆ octahedron, uneven bonds]", "Mg5, Mg6, Mg7 and Mg8": "6 O at 2.08 to 2.18 Å [MgO₆ octahedron, angles 86 to 97°]", "Zn": "6 O (2 at 1.95 and 4 at 2.20 Å, the nearest two 180° apart) [ZnO₆ octahedron, uneven bonds]", "Sn": "6 O (2 at 2.29 and 4 at 2.30 Å) [SnO₆ octahedron]", "O1, O3, O4, O5 and O8": "6 Mg at 2.08 to 2.16 Å", "O2": "1 Zn at 1.95 Å, 4 Mg at 2.18 Å and 1 Sn at 2.29 Å", "O6": "5 Mg (1 at 2.05, 2 at 2.08 and 2 at 2.13 Å) and 1 Zn at 2.20 Å", "O7": "5 Mg (1 at 1.96, 2 at 2.16 and 2 at 2.17 Å) and 1 Sn at 2.30 Å"}, "shortest_distances_of_other_pairs_Å": {"Mg–Mg": 2.94, "Mg–Zn": 3.01, "Mg–Sn": 3.06}, "lowest_mixture_of_other_formulas": [{"formula": "MgO", "space_group": "Fm-3m", "share_of_atoms": 0.922, "formation_energy_eV_per_atom": -2.973, "structure_is_from": "the Materials Project"}, {"formula": "MgZnSnO4", "space_group": "Imma", "share_of_atoms": 0.055, "formation_energy_eV_per_atom": -2.132, "structure_is_from": "Alexandria"}, {"formula": "ZnO", "space_group": "P6_3mc", "share_of_atoms": 0.016, "formation_energy_eV_per_atom": -1.636, "structure_is_from": "the Materials Project"}, {"formula": "Sn", "share_of_atoms": 0.008}], "energy_above_that_mixture_meV_per_atom": 65}, "structure": {"cell": {"a": 8.509, "c": 8.48}, "sites": [["Mg", "1a", 0, 0, 0], ["Mg", "1b", 0, 0, 0.5], ["Mg", "2e", 0, 0.5, 0.5], ["Mg", "2f", 0, 0.5, 0], ["Mg", "4j", 0.2496, 0.2496, 0], ["Mg", "4k", 0.2456, 0.2456, 0.5], ["Mg", "8s", 0.2494, 0, 0.2493], ["Mg", "8t", 0.2448, 0.5, 0.2452], ["Zn", "1c", 0.5, 0.5, 0], ["Sn", "1d", 0.5, 0.5, 0.5], ["O", "2g", 0, 0, 0.2493], ["O", "2h", 0.5, 0.5, 0.2297], ["O", "4i", 0, 0.5, 0.2476], ["O", "4l", 0.2484, 0, 0], ["O", "4m", 0.2465, 0, 0.5], ["O", "4n", 0.2413, 0.5, 0], ["O", "4o", 0.23, 0.5, 0.5], ["O", "8r", 0.2505, 0.2505, 0.2502]], "relaxed_in": "r²SCAN", "before_relaxation": {"source": "a calculated one from the Materials Project", "space_group": "P4/mmm", "cell": {"a": 8.598, "c": 8.576}, "sites": [["Mg", "1a", 0, 0, 0], ["Mg", "1b", 0, 0, 0.5], ["Mg", "2e", 0, 0.5, 0.5], ["Mg", "2f", 0, 0.5, 0], ["Mg", "4j", 0.25, 0.25, 0], ["Mg", "4k", 0.2458, 0.2458, 0.5], ["Mg", "8s", 0.2498, 0, 0.2496], ["Mg", "8t", 0.2451, 0.5, 0.2455], ["Zn", "1c", 0.5, 0.5, 0], ["Sn", "1d", 0.5, 0.5, 0.5], ["O", "2g", 0, 0, 0.2495], ["O", "2h", 0.5, 0.5, 0.231], ["O", "4i", 0, 0.5, 0.2476], ["O", "4l", 0.2488, 0, 0], ["O", "4m", 0.2468, 0, 0.5], ["O", "4n", 0.2415, 0.5, 0], ["O", "4o", 0.2302, 0.5, 0.5], ["O", "8r", 0.2508, 0.2508, 0.2503]]}}, "notes_on_the_results": {"notes": ["Through its 6 O, each Mg shares edges with 10 to 12 Mg, 0 to 1 Zn and 0 to 1 Sn, and corners with 4 to 6 Mg (Mg–O–Mg 173 to 180°), 0 to 2 Zn and 0 to 2 Sn. Through its 6 O, Zn shares edges with 12 Mg, and corners with 4 Mg and 2 Sn. Through its 6 O, Sn shares edges with 12 Mg, and corners with 4 Mg and 2 Zn.", "No moments survive from a start with parallel spins.", "Whether the band gap is direct is left open, since the calculated cell is nearly 32 copies of a smaller one, whose bands it folds together."]}, "run_times": {"relaxation_and_ground_state": ["The learned potential PET-MAD, first guess at the structure, which DFT may not use (64 atoms): 13 s on 4 vCPUs (Intel Xeon).", "r²SCAN single point, 2 runs (64 atoms): 12 s (3×3×3 k-mesh, spin-polarised) and 16 s (54 k-points) on 16 vCPUs (Intel Xeon).", "r²SCAN single point (64 atoms, 3×3×3 k-mesh): 32 s on 4 vCPUs (Intel Xeon).", "r²SCAN relaxation (64 atoms, 3×3×3 k-mesh, 4 steps): 20 s on 16 vCPUs (Intel Xeon).", "r²SCAN single point with band energies, 3 runs (64 atoms, 3×3×3 k-mesh): from 19 s (bands at 9 k-points) to 51 s (bands at 53 k-points) on 16 vCPUs (Intel Xeon), summing to 1.7 min.", "r²SCAN+SOC single point with band energies (64 atoms, 3×3×3 k-mesh, bands at 10 k-points): 61 s on 16 vCPUs (Intel Xeon).", "Together these used 59 vCPU-minutes."]}}